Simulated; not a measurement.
{"material": "amorphous Sb₄₀Ga₂₄Te₂₆Se₁₀", "family": "selector and phase-change alloys", "design": {"base": "Sb", "second": "Se", "second_percent": 10, "third": "Te", "third_percent": 26, "fourth": "Ga", "fourth_percent": 24}, "nominal_atomic_percent": {"Ga": 24.0, "Sb": 40.0, "Se": 10.0, "Te": 26.0}, "method": "One cell of this glass, which learned potentials quenched from the melt and DFT then relaxed. One cell's values scatter about the glass's. The melts were cooled under a load, which was chosen to bring six trial glasses near their measured densities. So fast a quench leaves more disorder than a real glass has, and the composition may really crystallise or unmix. The cells were relaxed in r²SCAN+rVV10 at one k-point, without spin, first by VASP and then more tightly by our DFT code, which moved this cell's atoms by up to 0.04 Å. The density, the neighbours, the spectrum and HSE06's levels are our DFT code's, of the cells as it left them. The moduli, the formation energy and any dielectric constant are VASP's, of the cells as VASP had left them. A cell counts as relaxed if no force is over 0.15 eV/Å. A learned potential proposes how the ions follow a strain or a field, and directions in which it slides are pinned. That can leave one cell's modulus a fifth too high. The moduli are Voigt's averages, an upper bound. Neighbours are counted within 0.4 Å of the sum of their covalent radii but not across four-membered rings, and their means are over the atoms. The mean bond length averages each kind of bond's median. The formation energy is from the elements' crystals and molecules, whose runs had their own cutoff and k-meshes, with no correction. The electrons' responses are plain r²SCAN's. The spectrum is our DFT code's, of independent electrons on a 2×2×2 mesh, with the empty bands raised by HSE06's shift. Tauc's line is fitted where α is 100,000 to 400,000 per cm. The index is at 1550 nm, from that spectrum alone. The index leaves out the defects' absorption, below the Tauc gap or under 0.25 eV in r²SCAN. A nearly gapless cell's index can be a fifth from the others'. In plain r²SCAN this cell's gap is 0.31 eV at Γ, but 0.22 eV on the spectrum's mesh, so a gap at Γ overstates its band gap.", "check_against_measurements": {"summary": "Against measurements on chalcogenide films and glasses, this method's mean error, and its root-mean-square error in a change, were: density 3% low and 4% (32 cases, and 1 with no value); Young's modulus 14% low and 20% (32 cases); index 7% high and 11% (18 cases); dielectric constant κ 4% high and 24% (8 cases, and 2 with no value); Tauc gap 22% low and 29% (27 cases). Over amorphous materials of all sorts, they were 1% high and 2% for 50 bond lengths, and 1% high and 13% for 53 coordination numbers. Between like materials the Tauc gap did no better than predicting no change. There were too few cases to judge dielectric constant κ. No formation energy or thermal conductivity was compared. The check didn't have our DFT code's relaxation, spectra and levels, so the errors with those are untested.", "properties": {"density": {"bar": "met", "least_change_taken_as_resolved": "10%"}, "Young's modulus": {"bar": "missed, with an error in a change of 20%, against a bar of 13% and 44% for predicting no change", "least_change_taken_as_resolved": "22%"}, "refractive index": {"bar": "missed, with an error in a change of 11%, against a bar of 3.5% and 22% for predicting no change", "least_change_taken_as_resolved": "13%"}, "mean bond length": {"bar": "missed, with an error in a change of 2.7% among films, against a bar of 2% and 22% for predicting no change", "least_change_taken_as_resolved": "4%"}, "mean coordination number": {"bar": "missed, with an error in a change of 13% (15% among films), against a bar of 10% and 69% for predicting no change", "least_change_taken_as_resolved": "17%"}}, "failed": {"Tauc gap, between like materials": "an error in a change of 29%, against a bar of 9% and 24% for predicting no change"}}, "atoms_in_the_cell": {"Ga": 24, "Sb": 40, "Se": 10, "Te": 26}, "density_g_per_cm3": 5.568, "youngs_modulus_gpa": null, "mean_coordination": 3.14, "mean_bond_length_angstrom": 2.721, "formation_energy_ev_per_atom": -0.132, "refractive_index": 4.338, "tauc_gap_ev": null, "bulk_modulus_gpa": null, "shear_modulus_gpa": null, "hse06_gap_between_levels_at_gamma_ev": 0.479, "failures": ["It gave no response to a field. The electrons didn't reach self-consistency."], "structure_from_the_learned_potential": {"cubic_cell_side_angstrom": 14.555, "positions_angstrom": {"Ga": [[6.009, 5.367, 2.195], [2.722, 12.346, 4.106], [2.699, 2.153, 13.718], [1.886, 12.455, 13.239], [13.283, 11.059, 13.472], [14.428, 4.498, 6.213], [10.283, 7.839, 13.622], [12.699, 0.771, 10.26], [6.163, 3.013, 13.313], [4.886, 12.992, 8.738], [4.435, 0.468, 2.563], [3.839, 5.626, 13.84], [13.025, 12.7, 7.214], [6.908, 1.833, 9.724], [8.22, 0.591, 1.142], [5.955, 13.214, 12.072], [10.26, 11.747, 0.964], [11.048, 14.279, 4.474], [8.593, 2.993, 1.477], [2.085, 9.47, 7.976], [0.666, 6.186, 10.895], [0.583, 12.042, 9.602], [5.747, 9.31, 9.946], [12.836, 2.888, 3.027]], "Sb": [[8.25, 2.085, 12.012], [9.436, 8.063, 1.602], [10.967, 5.551, 12.406], [11.38, 9.808, 10.187], [13.341, 6.928, 2.838], [13.402, 0.435, 12.809], [10.577, 6.356, 6.769], [8.785, 1.374, 7.793], [10.648, 5.963, 3.194], [8.484, 5.192, 11.004], [7.955, 7.896, 10.395], [9.441, 4.283, 8.451], [8.176, 14.055, 13.26], [6.558, 2.784, 5.676], [9.618, 8.693, 8.184], [13.332, 8.428, 5.344], [2.102, 8.041, 2.348], [2.558, 1.763, 3.863], [10.569, 12.166, 8.065], [13.551, 3.282, 12.908], [0.809, 3.326, 0.58], [4.834, 9.072, 2.087], [1.014, 10.206, 3.94], [0.634, 3.555, 10.534], [6.809, 10.193, 6.566], [9.243, 9.793, 12.122], [11.596, 9.84, 2.255], [3.929, 3.98, 5.003], [3.72, 9.13, 11.639], [12.635, 3.227, 9.217], [1.519, 9.104, 14.352], [4.98, 10.795, 4.395], [10.936, 10.136, 5.085], [12.772, 7.377, 11.05], [13.275, 6.49, 7.582], [13.533, 2.078, 6.73], [7.659, 11.496, 3.403], [8.391, 8.766, 4.565], [7.017, 5.198, 7.184], [2.418, 14.295, 5.916]], "Se": [[4.012, 3.752, 12.273], [0.526, 10.994, 11.74], [5.332, 8.45, 7.725], [14.463, 4.656, 3.747], [5.871, 7.275, 3.622], [2.948, 11.487, 9.167], [3.789, 4.828, 1.553], [7.644, 4.081, 3.563], [3.43, 12.951, 1.92], [14.363, 14.128, 8.754]], "Te": [[2.277, 4.115, 7.256], [14.049, 10.252, 7.992], [12.976, 8.426, 13.821], [7.508, 5.015, 0.03], [2.691, 8.68, 5.626], [14.212, 1.045, 1.829], [10.666, 14.226, 1.855], [10.195, 14.37, 9.862], [1.335, 6.302, 13.5], [7.728, 11.066, 0.618], [5.469, 4.0, 9.161], [6.92, 11.742, 9.882], [4.71, 0.419, 10.467], [6.914, 0.104, 3.352], [5.191, 14.02, 6.415], [11.203, 2.366, 5.089], [11.098, 12.298, 13.045], [5.484, 7.505, 13.141], [1.598, 0.268, 12.075], [13.423, 13.196, 4.727], [2.569, 7.294, 9.466], [0.358, 11.928, 0.778], [9.043, 13.336, 5.944], [11.157, 3.952, 1.23], [4.902, 1.028, 0.006], [4.352, 11.554, 13.377]]}}, "structure_relaxed_by_dft": {"cubic_cell_side_angstrom": 14.7, "positions_angstrom": {"Ga": [[6.036, 5.466, 2.205], [2.77, 12.471, 4.029], [2.749, 2.114, 13.863], [1.966, 12.571, 13.323], [13.468, 11.256, 13.621], [14.596, 4.529, 6.244], [10.374, 7.903, 13.823], [12.888, 0.771, 10.33], [6.206, 3.015, 13.482], [4.904, 13.104, 8.797], [4.482, 0.469, 2.559], [3.887, 5.659, 13.951], [13.18, 12.878, 7.232], [6.963, 1.886, 9.895], [8.212, 0.591, 1.145], [6.062, 13.292, 12.134], [10.344, 11.923, 0.994], [11.117, 14.458, 4.501], [8.577, 3.003, 1.558], [1.997, 9.64, 8.025], [0.673, 6.317, 10.993], [0.563, 12.179, 9.719], [5.832, 9.368, 9.98], [12.906, 2.956, 3.073]], "Sb": [[8.325, 2.074, 12.186], [9.573, 8.215, 1.634], [11.12, 5.683, 12.556], [11.438, 9.89, 10.389], [13.399, 6.966, 2.901], [13.639, 0.376, 12.874], [10.734, 6.285, 6.969], [8.874, 1.487, 7.965], [10.71, 6.065, 3.233], [8.591, 5.212, 11.262], [8.062, 7.908, 10.485], [9.527, 4.286, 8.697], [8.266, 14.172, 13.381], [6.6, 2.841, 5.735], [9.751, 8.662, 8.297], [13.454, 8.38, 5.437], [2.138, 8.216, 2.383], [2.634, 1.755, 3.914], [10.703, 12.361, 8.116], [13.695, 3.215, 13.005], [0.817, 3.292, 0.538], [4.863, 9.222, 2.07], [1.067, 10.379, 3.941], [0.635, 3.659, 10.645], [6.827, 10.188, 6.564], [9.286, 9.808, 12.275], [11.719, 10.027, 2.316], [3.975, 3.984, 5.011], [3.799, 9.191, 11.734], [12.825, 3.221, 9.304], [1.48, 9.111, 14.464], [5.075, 10.967, 4.379], [11.103, 10.078, 5.133], [12.93, 7.552, 11.316], [13.421, 6.513, 7.673], [13.657, 2.102, 6.757], [7.767, 11.626, 3.443], [8.461, 8.84, 4.576], [7.107, 5.206, 7.369], [2.498, 14.394, 5.896]], "Se": [[4.048, 3.735, 12.433], [0.53, 11.103, 11.852], [5.372, 8.476, 7.778], [14.546, 4.715, 3.765], [5.932, 7.418, 3.577], [2.917, 11.63, 9.231], [3.827, 4.91, 1.539], [7.63, 4.162, 3.629], [3.502, 13.103, 1.87], [14.505, 14.271, 8.832]], "Te": [[2.324, 4.139, 7.268], [14.144, 10.428, 8.093], [13.163, 8.593, 14.077], [7.524, 5.035, 0.066], [2.682, 8.847, 5.695], [14.249, 1.131, 1.833], [10.7, 14.412, 1.873], [10.369, 14.583, 9.924], [1.365, 6.322, 13.595], [7.828, 11.218, 0.657], [5.564, 4.101, 9.403], [6.944, 11.829, 9.906], [4.822, 0.38, 10.563], [6.941, 0.132, 3.395], [5.272, 14.089, 6.462], [11.308, 2.403, 5.144], [11.206, 12.339, 13.184], [5.553, 7.505, 13.19], [1.685, 0.229, 12.146], [13.499, 13.429, 4.752], [2.498, 7.427, 9.471], [0.461, 12.076, 0.73], [9.179, 13.426, 6.009], [11.176, 4.027, 1.33], [4.96, 0.998, 14.685], [4.427, 11.645, 13.442]]}}, "structure_as_vasp_had_left_it": {"cubic_cell_side_angstrom": 14.713, "positions_angstrom": {"Ga": [[6.049, 5.463, 2.202], [2.775, 12.479, 4.049], [2.75, 2.13, 13.877], [1.958, 12.584, 13.347], [13.479, 11.253, 13.639], [14.6, 4.527, 6.26], [10.393, 7.897, 13.839], [12.892, 0.764, 10.347], [6.217, 3.012, 13.486], [4.917, 13.12, 8.807], [4.479, 0.466, 2.563], [3.897, 5.664, 13.966], [13.202, 12.892, 7.238], [6.969, 1.876, 9.886], [8.219, 0.602, 1.144], [6.057, 13.319, 12.151], [10.351, 11.934, 0.994], [11.13, 14.471, 4.503], [8.594, 3.011, 1.56], [2.015, 9.635, 8.028], [0.672, 6.32, 10.982], [0.575, 12.185, 9.725], [5.842, 9.383, 10.007], [12.924, 2.959, 3.073]], "Sb": [[8.339, 2.074, 12.18], [9.561, 8.209, 1.632], [11.14, 5.688, 12.542], [11.452, 9.929, 10.392], [13.436, 6.979, 2.897], [13.639, 0.383, 12.902], [10.721, 6.308, 6.979], [8.891, 1.47, 7.951], [10.737, 6.076, 3.24], [8.588, 5.216, 11.27], [8.069, 7.93, 10.526], [9.52, 4.297, 8.693], [8.272, 14.184, 13.394], [6.614, 2.825, 5.728], [9.734, 8.691, 8.315], [13.472, 8.403, 5.445], [2.146, 8.206, 2.37], [2.623, 1.757, 3.919], [10.719, 12.353, 8.11], [13.702, 3.233, 13.011], [0.814, 3.317, 0.539], [4.881, 9.234, 2.063], [1.072, 10.368, 3.944], [0.634, 3.658, 10.637], [6.841, 10.216, 6.595], [9.314, 9.835, 12.308], [11.719, 10.025, 2.316], [3.978, 3.984, 5.014], [3.799, 9.206, 11.755], [12.814, 3.219, 9.319], [1.488, 9.115, 14.465], [5.072, 10.963, 4.399], [11.098, 10.086, 5.14], [12.942, 7.567, 11.291], [13.421, 6.525, 7.686], [13.658, 2.092, 6.77], [7.765, 11.632, 3.452], [8.454, 8.852, 4.585], [7.096, 5.213, 7.359], [2.486, 14.412, 5.912]], "Se": [[4.058, 3.743, 12.437], [0.535, 11.112, 11.866], [5.382, 8.495, 7.799], [14.563, 4.719, 3.777], [5.918, 7.414, 3.581], [2.931, 11.634, 9.231], [3.837, 4.893, 1.541], [7.657, 4.177, 3.639], [3.503, 13.106, 1.881], [14.522, 14.286, 8.846]], "Te": [[2.321, 4.131, 7.28], [14.171, 10.435, 8.095], [13.176, 8.589, 14.08], [7.537, 5.04, 0.056], [2.686, 8.82, 5.695], [14.271, 1.135, 1.83], [10.713, 14.427, 1.873], [10.38, 14.575, 9.93], [1.372, 6.322, 13.592], [7.833, 11.231, 0.651], [5.568, 4.099, 9.408], [6.956, 11.851, 9.93], [4.81, 0.388, 10.57], [6.946, 0.15, 3.401], [5.271, 14.109, 6.467], [11.316, 2.405, 5.142], [11.224, 12.358, 13.194], [5.563, 7.523, 13.225], [1.678, 0.232, 12.169], [13.517, 13.443, 4.755], [2.525, 7.428, 9.485], [0.454, 12.075, 0.743], [9.175, 13.451, 6.011], [11.199, 4.041, 1.325], [4.96, 0.996, 14.694], [4.425, 11.661, 13.462]]}}, "notes_on_the_results": {"why_null": "Values of tauc_gap_ev that aren't known to be sound are left out. Values of youngs_modulus_gpa, bulk_modulus_gpa and shear_modulus_gpa that aren't known to be sound are left out."}, "run_times": ["melt and quench on a learned NEP in LAMMPS, and an anneal on PET-MAD-S 1.6, 6 runs (100 atoms): 710 to 932 s each on 4 vCPUs (AMD EPYC, Intel Xeon).", "r²SCAN+rVV10 relaxation in our DFT code, 6 runs (100 atoms): 143 to 345 s each on 8 vCPUs (AMD EPYC, Intel Xeon).", "r²SCAN optical spectrum and HSE06 levels in our DFT code, 6 runs (100 atoms): 124 to 181 s each on 16 vCPUs (AMD EPYC, Intel Xeon)."]}